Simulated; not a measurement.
{"formula": "CeAg2Sc2S6", "space_group": "C2/m", "property": "relaxed structure and formation energy", "method": {"name": "r²SCAN", "program": "dft", "known_error": "On compounds other than oxides and halides in our tests, it missed measured formation enthalpies by 0.06 eV per atom and volumes by 1.6% on average. Its competing phases and elements may have used any of our builds. Put on one zero, their energies agreed within 0.13 meV per atom in nine of ten, but about one magnetic run in fifty ended in another state."}, "notes": ["The hull is built from a list of measured and predicted phases of these elements, in the same method. Most of those were relaxed by a learned potential and then loosely by DFT, which in a few left the potential's cell as it was.", "In our tests the cohesive energies of 22 transition metals missed by 0.4 eV per atom on average, and a compound carries its elements' errors in proportion.", "A label such as S1 counts that element's sites, in the structure's order.", "Our list of phases has no other structure of this formula, so none was compared.", "r²SCAN leaves the 4f electron of trivalent Ce at the Fermi level, which can make an insulator a metal. A partly filled 4f shell has several states in r²SCAN, and a calculation can end in one that is up to 0.1 eV per atom above the lowest.", "r²SCAN puts Cu's and Ag's filled d levels too high, so such a compound's gap is typically 0.6 to 1.1 eV too narrow, and can close."], "caution": "Some of these results are doubtful; see the notes after them.", "structure": {"cell": {"a": 6.638, "b": 11.645, "c": 6.428, "beta": 101.24}, "sites": [["Ag", "4g", 0, 0.13, 0], ["Ce", "2c", 0, 0, 0.5], ["Sc", "4h", 0, 0.3345, 0.5], ["S", "4i", 0.3037, 0, 0.2735], ["S", "8j", 0.2137, 0.1759, 0.7241]], "relaxed_in": "r²SCAN", "before_relaxation": {"source": "a calculated one from the Alexandria database", "space_group": "C2/m", "cell": {"a": 6.668, "b": 11.679, "c": 6.478, "beta": 99.35}, "sites": [["Ag", "4g", 0, 0.129, 0], ["Ce", "2c", 0, 0, 0.5], ["Sc", "4h", 0, 0.3356, 0.5], ["S", "4i", 0.31, 0, 0.2764], ["S", "8j", 0.2066, 0.1762, 0.7202]]}}, "values": {"formation_energy_eV_per_atom": -1.559, "energy_above_hull_meV_per_atom": 42, "cohesive_energy_eV_per_atom": 4.79, "band_gap_eV": 0.82, "gap_is_direct": false, "least_direct_gap_eV": 0.88, "density_g_per_cm3": 4.35, "volume_Å3_per_atom": 22.15, "magnetic_order": "none", "dimensions_of_bonding": 3, "is_polar": false, "nearest_neighbours_Å": {"Ag–S": 2.53, "Sc–S": 2.59, "Ce–S": 2.71}, "neighbours": {"Ag": "6 S (2 at 2.53, 2 at 2.84 and 2 at 3.25 Å, the nearest two 156° apart), 1 Ag at 3.03 Å and 2 Ce at 3.55 Å [AgS₆ octahedron, uneven bonds, angles 76 to 116°]", "Ce": "6 S (2 at 2.71 and 4 at 2.74 Å) and 4 Ag at 3.55 Å [CeS₆ octahedron, angles 83 to 97°]", "Sc": "6 S (2 at 2.59, 2 at 2.60 and 2 at 2.61 Å) [ScS₆ octahedron, angles 84 to 94°]", "S1": "2 Sc at 2.61 Å, 1 Ce at 2.71 Å and 2 Ag at 2.84 Å", "S2": "2 Ag at 2.53 and 3.25 Å, 2 Sc at 2.59 and 2.60 Å and 1 Ce at 2.74 Å"}, "shortest_distances_of_other_pairs_Å": {"Ce–Sc": 3.84, "Sc–Sc": 3.85, "Ag–Sc": 4.0}, "lowest_mixture_of_other_formulas": [{"formula": "AgScS2", "space_group": "R3m", "share_of_atoms": 0.727, "formation_energy_eV_per_atom": -1.428, "structure_is_from": "the Materials Project"}, {"formula": "Ce3S5", "space_group": "Pnma", "share_of_atoms": 0.182, "formation_energy_eV_per_atom": -2.314, "structure_is_by_analogy": true}, {"formula": "CeS3", "space_group": "P2_1/m", "share_of_atoms": 0.091, "formation_energy_eV_per_atom": -1.567, "structure_is_by_analogy": true}], "energy_above_that_mixture_meV_per_atom": 42}, "notes_on_the_results": {"notes": ["DFT reaches this structure both by itself and after a learned potential has taken the relaxation's first steps. No distortion of lower symmetry was looked for, except any that an order of spins or orbitals brings, so the crystal may be unstable against one.", "Through its 6 S, Ag shares edges with 3 Ag, 2 Ce and 4 Sc, and corners with 2 Ce and 4 Sc. Through its 6 S, Ce shares edges with 4 Ag and 6 Sc, and corners with 4 Ag. Through its 6 S, Sc shares edges with 4 Ag, 3 Ce and 3 Sc, and corners with 4 Ag.", "The formation energy is relative to fcc Ag, fcc Ce, hcp Sc (ferromagnetic in r²SCAN, unlike the real metal; the moments lower that metal by about 40 meV per Sc atom) and orthorhombic S₈.", "No moments survive from a start with parallel spins.", "The band gap is indirect, from a point near k = (0.5, 0, −0.12) to a point near k = (0.33, 1, −0.38). The least direct gap lies at a point near k = (0.5, 0, −0.12). Here k is in the reciprocal axes of the conventional cell.", "Its Ce comes out tetravalent, with no moment, which is doubtful in a compound without N, O, F or Cl: in our tests Ce was trivalent in all 30 such compounds that had a gap and a measured structure, though most of their formulas ask for that. So the real crystal, if it exists, may have moments on Ce, and then a narrower gap or none, whatever the method's usual error."]}, "run_times": {"relaxation_and_ground_state": ["The learned potential PET-MAD, first guess at the structure, which DFT may not use (11 atoms): 18 s on 4 vCPUs (Intel Xeon).", "r²SCAN single point, 5 runs (11 atoms): from 18 s to 30 s (both of those: 36 k-points, spin-polarised) on 4 vCPUs (Intel Xeon), summing to 1.9 min.", "r²SCAN relaxation (11 atoms, 80 k-points, 7 steps): 21 s on 16 vCPUs (Intel Xeon).", "r²SCAN relaxation (11 atoms, 36 k-points, 5 steps): 25 s on 4 vCPUs (Intel Xeon).", "r²SCAN single point with band energies (11 atoms, 96 k-points, bands at 179 k-points): 24 s on 16 vCPUs (Intel Xeon).", "r²SCAN single point with band energies (11 atoms, 96 k-points, bands at 27 k-points): 29 s on 4 vCPUs (Intel Xeon).", "Together these used 24 vCPU-minutes."]}}